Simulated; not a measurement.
{"formula": "Ca5NpN5", "space_group": "C2/m", "property": "electric field gradients and quadrupole couplings", "method": {"name": "r²SCAN", "program": "dft", "known_error": "In our tests on 74 crystals, none a known magnet or with a U, 83 quadrupole couplings lay typically 10% from the measured ones, but small ones can be far off, and in four salts with nearly degenerate d orbitals Fe's Mössbauer splittings were mostly 1.6 to 3 times too large."}, "notes": ["The gradients are for atoms at rest. Vzz is the tensor's principal value of largest size. A coupling is the size of eQVzz/h, for the isotope's tabulated quadrupole moment Q (Stone, IAEA, INDC(NDS)-0833, 2021). A site's number counts its element's sites in the structure's order.", "Spin–orbit coupling is left out, which can move the gradients at and beside Np. In our tests it moved some heavy elements' by next to nothing, and Bi's in Bi₂Se₃ by over half.", "The gradients are those of the magnetic state, whose order, uneven filling of the orbitals or slight distortion can give a site a gradient or an asymmetry that the structure's symmetry forbids. Where it makes a site's atoms differ, the largest is given. An NQR line leaves out the hyperfine field of that order, which would split it.", "The remaining notes are on the crystal's structure and ground state.", "A partly filled 5f shell has several states in r²SCAN, and a calculation can end in one that is up to 0.1 eV per atom above the lowest, with another gap and another ranking of the magnetic orders.", "The ground state's moments on neptunium are the spins alone, without the orbital moments that spin–orbit coupling brings. The real moments on neptunium, and their order, may be quite different, or they may vanish.", "r²SCAN puts the filled 5f levels of neptunium too high and the empty ones too low, so the real gap may be much wider than r²SCAN's.", "With spin–orbit coupling a gap in r²SCAN is usually too narrow, so it needn't be nearer the real one than the gap without.", "r²SCAN can choose the wrong magnetic order, or give one to a crystal that really has none."], "caution": "Some of these results are doubtful; see the notes after them.", "structure": {"cell": {"a": 11.051, "b": 4.901, "c": 6.895, "beta": 108.8}, "sites": [["Ca", "2a", 0, 0, 0], ["Ca", "4i", 0.319, 0, 0.1767], ["Ca", "4i", 0.3298, 0, 0.6542], ["Np", "2c", 0, 0, 0.5], ["N", "2d", 0, 0.5, 0.5], ["N", "4i", 0.1411, 0, 0.3495], ["N", "4i", 0.1505, 0, 0.8005]], "relaxed_in": "r²SCAN", "starting_structure": "a calculated one from the Alexandria database"}, "values": {"sites": {"Ca1": {"Vzz_1e21_V_per_m2": 9.05, "asymmetry": 0.53, "isotope": "43Ca", "quadrupole_coupling_size_MHz": 8.93, "highest_NQR_line_MHz": 1.86}, "Ca2": {"Vzz_1e21_V_per_m2": 4.93, "asymmetry": 0.42, "isotope": "43Ca", "quadrupole_coupling_size_MHz": 4.87, "highest_NQR_line_MHz": 1.02}, "Ca3": {"Vzz_1e21_V_per_m2": 4.5, "asymmetry": 0.49, "isotope": "43Ca", "quadrupole_coupling_size_MHz": 4.44, "highest_NQR_line_MHz": 0.927}, "Np": {"Vzz_1e21_V_per_m2": null}, "N1": {"Vzz_1e21_V_per_m2": -0.96, "asymmetry": 0.86, "Vzz_axis": "at 15° to its shortest bond (to Ca)", "isotope": "14N", "quadrupole_coupling_size_MHz": 0.473, "highest_NQR_line_MHz": 0.457}, "N2": {"Vzz_1e21_V_per_m2": -1.07, "asymmetry": 0.21, "Vzz_axis": "at 83° to its shortest bond (to Np)", "isotope": "14N", "quadrupole_coupling_size_MHz": 0.527, "highest_NQR_line_MHz": 0.423}, "N3": {"Vzz_1e21_V_per_m2": -0.89, "asymmetry": 0.39, "Vzz_axis": "at 87° to its shortest bond (to Np)", "isotope": "14N", "quadrupole_coupling_size_MHz": 0.442, "highest_NQR_line_MHz": 0.375}}}, "ground_state": {"method": "r²SCAN", "program": "dft", "energy_above_hull_meV_per_atom": 11, "magnetic_order": "antiferromagnetic"}, "notes_on_the_results": {"notes": ["In 10²¹ V/m², Vzz comes out as +19.3 (asymmetry 0.28) at Np. That isn't given as a value, since the f shell may be partly filled, and this calculation can't be relied on for which of its orbitals are filled.", "By Löwdin's projections, N1's p orbital along the axis of Vzz holds 1.43 electrons, and the two across it 1.36 each on average; N2's p orbital along the axis of Vzz holds 1.43 electrons, and the two across it 1.36 each on average; N3's p orbital along the axis of Vzz holds 1.43 electrons, and the two across it 1.37 each on average. These counts move charge from anions to cations, so they compare only between sites with like neighbours, and to about 0.03 electron. In our tests an imbalance of under 0.2 electron followed the gradient poorly.", "Where the asymmetry is near 1, Vzz's sign and axis say little."]}, "run_times": {"this_property": ["r²SCAN single point with electric field gradients (22 atoms, 120 k-points, spin-polarised): 2.6 min on 16 vCPUs (Intel Xeon).", "r²SCAN single point (22 atoms, 120 k-points, spin-polarised): 2.4 min on 16 vCPUs (Intel Xeon).", "Together these used 80 vCPU-minutes."]}}